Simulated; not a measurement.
{"compound": "Hf(C11H20N3)(iPr-guan)(NMe2)2", "formula": "C24H52HfN8", "g_per_mol": 631.2, "ligands_with_charges_guessed_from_their_bond_lengths": {"C11H20N3": "CC(C)(C)n1ccn(C(C)(C)C)c1=[N-], bound by 1 N in the start", "iPr-guan": "CC(C)N=C(N(C)C)[N-]C(C)C, bound by 2 N in the start", "NMe2": "C[N-]C, bound by 1 N in the start"}, "crystal": "This packing is hypothetical. The start is the measured structure of Ti(C11H20N3)(iPr-guan)(NMe2)2 (at 150 K, Naktode et al., 2016, doi:10.1021/acs.inorgchem.5b02302; COD 4344723), with its Ti replaced by Hf. A real crystal of the compound, if there is one, may pack or join in another way, which would probably make it less volatile. As it's used here, it's in P2_12_12_1 and is made of molecules, with 4 C24H52HfN8 in a primitive cell.", "method": "Plane-wave PAW DFT in VASP 6.6.1, at 520 eV, without spin–orbit coupling. rev-vdW-DF2 relaxed the crystal, with its cell and in its starting symmetry unless a mode at Γ proved clearly unstable, and the free molecule. r²SCAN-D4, r²SCAN+rVV10 and, in all but the dearest crystals, PBE0-D4 are single points on those structures. The compound is taken to stay this crystal and to evaporate whole: melting, other crystal forms, the loss of a ligand and decomposition weren't calculated, so a value doesn't show that it can be sublimed. Each molecule is in a cube that keeps it over 9 Å from its images, with a dipole correction. The crystal's k-mesh is 2×1×1 for its energies, in a primitive cell of 11.4×14.4×18.1 Å, and repeats over at least 10.5 Å for its relaxation. PBE0's exact exchange is cut off at 7 Å in both phases. No larger or smaller molecule was tried in the vapour. Its vibrations weren't calculated, so it has no vapour pressure, and the crystal's stability is untested.", "known_errors": ["In a check against measurements, rev-vdW-DF2 met our marks for enthalpies and temperatures, but missed our mark for changes between like compounds. They're mostly halides, carbonyls, cyclopentadienyls and β-diketonates, with no amide or alkoxide. Some vibrations, single points and gases' shapes were redone after its first scores.", "On 69 measured crystals the enthalpy's mean error was 13% in rev-vdW-DF2, 13% in r²SCAN-D4, 19% in r²SCAN+rVV10 and 11% in PBE0-D4, with biases of +8%, +3%, +17% and +3%. Part of that is the measurements', as two of one compound differ by 13% on average, in the 39 that have several. In rev-vdW-DF2 the change between 92 like pairs was off by 14 kJ/mol (81% of its mean size), with the right sign in 40 of the 53 changes of 10 kJ/mol or more.", "On 29, the kelvins at which a measured pressure is reached were off by 8%, 12%, 8% and 12%, in that order of methods, and the pressures by a mean 1.0, 1.6, 1.0 and 1.7 powers of ten. For the 16 metal-organics, hypothetical packings included, log10 of the calculated pressure over the measured one averaged +1.2, +1.9, +0.1 and +2.4, and 9 M(acac)3's entropies of sublimation were 12 to 20% too high, which r²SCAN+rVV10's high enthalpies offset.", "Hypothetical packings were off by 24% in 25 enthalpies and 15% in 6 temperatures, in rev-vdW-DF2. The worst temperature, ZrBr4's, was off by -44%.", "A second DFT program, our DFT code, repeated 44 early crystals' static energies on the same structures. It differed by a mean 1.5% in r²SCAN+rVV10, but was always lower in rev-vdW-DF2: by 4 to 7% for compounds with carbon, and by up to 18% for halides.", "In small crystals, 680 eV (six tested) or finer grids (five) moved the static energies by 0.6% at most. Another 3 Å on the least vacuum and the mesh's least repeat (eleven) moved them by up to 0.3%, or 2% in SbI3. A larger cell for the vibrations moved six crystals' entropies by up to 1.6%, and their lowest optical modes by up to 7%, but in 39 whose first cell had forces of over 0.04 eV/Å it moved the entropy by up to 6%, and in 17 of those a low mode by 10 to 58%. ", "For a random 30 early molecules of over 35 atoms, a longer search of the gas's shapes, from another seed, gained at most 0.6 kJ/mol (0.3% of the static energy). "], "spin": {"net_unpaired_electrons": "0", "about": "No other spin of the crystal's own molecule was calculated."}, "sublimation": [{"change": "Hf(C11H20N3)(iPr-guan)(NMe2)2, crystal → Hf(C11H20N3)(iPr-guan)(NMe2)2, gas", "static_energy_kJ_per_mol": {"rev-vdW-DF2": 148.9, "r²SCAN-D4": 127.9, "r²SCAN+rVV10": 153.5, "PBE0-D4": 118.8, "range": "34.7 kJ/mol, 25% of their mean size"}, "enthalpy_at_298_K_kJ_per_mol_guessed_as_2RT_less": {"rev-vdW-DF2": 143.9, "r²SCAN-D4": 122.9, "r²SCAN+rVV10": 148.6, "PBE0-D4": 113.8, "range": "34.8 kJ/mol, 26% of their mean size"}}], "parts_of_the_first_static_energy_kJ_per_mol": {"parting_the_rigid_molecules_in_rev-vdW-DF2": 156.1, "their_relaxing_in_the_gas_in_rev-vdW-DF2": -7.2, "the_D4_term_of_r²SCAN-D4": 93.5, "the_D4_term_of_PBE0-D4": 141.8}, "in_rev-vdW-DF2": {"mean_bonds_Å": {"relaxed_crystal": {"Hf–N": 2.131}, "gas": {"Hf–N": 2.136}}, "crystal": {"density_g_per_cm3": 1.417, "short_contacts_between_molecules_Å": {"H···H": 2.08, "C···H": 2.74, "C···C": 3.37}, "space_group": "P2_12_12_1", "hall_symbol": "P 2ac 2ab", "cell_Å_and_degrees": [11.362, 14.369, 18.121, 90.0, 90.0, 90.0], "fractional_sites": "Hf 0.7338 0.0687 0.2298; N 0.5651 0.0986 0.2328; N 0.3790 0.0993 0.2981; N 0.3736 0.1217 0.1768; N 0.8926 0.1652 0.4170; N 0.8333 0.1083 0.1377; N 0.7243 0.9293 0.1981; N 0.8022 0.0469 0.3431; N 0.8161 0.1898 0.2939; C 0.2622 0.1098 0.2770; C 0.2589 0.1234 0.2030; C 0.4519 0.1062 0.2356; C 0.9868 0.2329 0.4157; C 0.8403 0.1458 0.4885; C 0.7986 0.0850 0.0631; C 0.9461 0.1546 0.1373; C 0.6239 0.8678 0.2078; C 0.8241 0.8784 0.1692; C 0.8008 0.8802 0.3746; C 0.9917 0.9628 0.3493; C 0.7569 0.3246 0.2217; C 0.7359 0.3318 0.3581; C 0.3145 0.0771 0.4269; C 0.4751 0.9787 0.3749; C 0.5101 0.1490 0.3998; C 0.2999 0.1434 0.0497; C 0.4652 0.0345 0.0750; C 0.4948 0.2090 0.0872; C 0.8668 0.9721 0.3806; C 0.8100 0.2916 0.2948; C 0.4200 0.0763 0.3742; C 0.4090 0.1273 0.0978; C 0.8377 0.1364 0.3526; H 0.1899 0.1084 0.3158; H 0.1834 0.1356 0.1679; H 0.0294 0.2323 0.3614; H 0.0529 0.2136 0.4578; H 0.9576 0.3050 0.4279; H 0.8065 0.2110 0.5135; H 0.9046 0.1153 0.5272; H 0.7658 0.0978 0.4820; H 0.7138 0.0480 0.0625; H 0.8647 0.0392 0.0354; H 0.7897 0.1480 0.0278; H 0.9455 0.2196 0.1035; H 0.0157 0.1093 0.1125; H 0.9735 0.1735 0.1937; H 0.6405 0.8112 0.2485; H 0.6011 0.8325 0.1550; H 0.5459 0.9070 0.2260; H 0.8981 0.9261 0.1572; H 0.8015 0.8412 0.1172; H 0.8566 0.8240 0.2082; H 0.7117 0.8861 0.3980; H 0.8490 0.8259 0.4052; H 0.7928 0.8584 0.3167; H 0.9887 0.9454 0.2900; H 0.0414 0.9075 0.3778; H 0.0404 0.0286 0.3559; H 0.8064 0.2978 0.1741; H 0.7564 0.4013 0.2197; H 0.6654 0.2993 0.2172; H 0.6428 0.3118 0.3511; H 0.7413 0.4085 0.3564; H 0.7651 0.3083 0.4129; H 0.3471 0.0636 0.4831; H 0.2499 0.0225 0.4134; H 0.2696 0.1452 0.4274; H 0.4117 0.9263 0.3554; H 0.5541 0.9764 0.3400; H 0.5011 0.9608 0.4318; H 0.5841 0.1528 0.3611; H 0.5440 0.1292 0.4546; H 0.4690 0.2182 0.4041; H 0.2362 0.0859 0.0544; H 0.2555 0.2092 0.0632; H 0.3282 0.1472 0.9916; H 0.4954 0.0394 0.0174; H 0.4002 0.9777 0.0787; H 0.5404 0.0173 0.1106; H 0.5188 0.2149 0.0284; H 0.5754 0.1988 0.1198; H 0.4530 0.2747 0.1044; H 0.8747 0.9885 0.4400; H 0.9001 0.3212 0.2988"}, "gas": {"Hf(C11H20N3)(iPr-guan)(NMe2)2": {"search": "The learned potential OrbMol-v2 relaxed 40 shaken starts, with any groups turned, and no other isomer tried. DFT relaxed the shape that it has in the crystal's start, and the potential's lowest. The second ended lower, by 0.3 kJ/mol.", "ligand_atoms_at_bonding_distance": "Hf has 5 N", "dipole_D": 4.78, "structure_Å": "Hf -0.358 -0.533 0.714; N 0.187 -0.328 -1.173; N 1.007 -1.291 -3.243; N 0.473 0.864 -3.258; N 0.389 3.239 2.062; N 0.434 -2.098 1.836; N -2.213 -1.438 0.450; N -1.040 1.414 1.470; N 1.149 0.965 1.706; C 1.236 -0.799 -4.520; C 0.912 0.518 -4.530; C 0.519 -0.264 -2.415; C 1.342 3.717 3.043; C -0.386 4.269 1.398; C 1.079 -1.996 3.129; C 0.322 -3.487 1.432; C -3.030 -1.315 -0.745; C -2.891 -2.251 1.442; C -3.443 1.865 1.242; C -2.479 1.030 3.425; C 3.382 0.897 2.790; C 3.142 0.497 0.345; C 1.723 -3.531 -3.985; C 2.177 -2.772 -1.655; C -0.201 -3.265 -2.416; C 0.068 3.165 -4.044; C 0.902 2.751 -1.729; C -1.461 2.117 -2.371; C -2.235 1.888 2.175; C 2.572 1.274 1.539; C 1.173 -2.707 -2.817; C -0.003 2.212 -2.846; C 0.192 1.893 1.778; H 1.617 -1.408 -5.328; H 0.971 1.223 -5.347; H 1.738 2.877 3.621; H 0.832 4.406 3.742; H 2.186 4.265 2.584; H 0.295 4.990 0.908; H -1.020 4.836 2.107; H -1.025 3.815 0.632; H 2.118 -2.400 3.115; H 0.529 -2.573 3.905; H 1.131 -0.947 3.456; H -0.221 -4.092 2.191; H 1.319 -3.966 1.299; H -0.227 -3.579 0.482; H -4.012 -0.832 -0.541; H -3.258 -2.314 -1.181; H -2.512 -0.723 -1.514; H -3.853 -1.797 1.772; H -2.257 -2.390 2.332; H -3.141 -3.258 1.041; H -3.276 2.508 0.363; H -4.349 2.213 1.763; H -3.617 0.839 0.884; H -2.670 -0.016 3.139; H -3.349 1.396 3.994; H -1.598 1.052 4.087; H 3.371 -0.195 2.925; H 2.979 1.348 3.708; H 4.430 1.217 2.679; H 2.623 0.744 -0.590; H 3.026 -0.586 0.519; H 4.216 0.714 0.227; H 1.846 -4.569 -3.644; H 2.708 -3.168 -4.316; H 1.034 -3.540 -4.844; H 3.151 -2.369 -1.974; H 1.823 -2.196 -0.792; H 2.317 -3.820 -1.346; H -0.644 -2.677 -1.602; H -0.097 -4.310 -2.084; H -0.885 -3.241 -3.279; H 1.098 3.285 -4.413; H -0.576 2.831 -4.873; H -0.289 4.152 -3.719; H 0.582 3.768 -1.453; H 1.949 2.797 -2.071; H 0.845 2.106 -0.843; H -1.830 3.123 -2.114; H -1.541 1.477 -1.484; H -2.100 1.708 -3.170; H -2.077 2.926 2.520; H 2.700 2.356 1.337"}}}, "run_times": ["r²SCAN single point on a molecule, to choose its spin, in VASP (85 atoms): 58 s on 32 vCPUs (AMD EPYC).", "rev-vdW-DF2 relaxation of a crystal and its cell in VASP (340 atoms): 3,330 s on 32 vCPUs (Intel Xeon).", "single points on a crystal, up to r²SCAN+rVV10, in VASP (340 atoms): 1,172 s on 32 vCPUs (AMD EPYC).", "single points on a crystal, up to PBE0, in VASP (340 atoms): 5,695 s on 32 vCPUs (Intel Xeon).", "rev-vdW-DF2 single point on a molecule in its crystal's shape, in VASP (85 atoms): 159 s on 32 vCPUs (AMD EPYC).", "a search of a molecule's shapes, with the learned potential OrbMol-v2 (85 atoms): 376 s on 8 vCPUs (Intel Xeon).", "rev-vdW-DF2 relaxation of a molecule in VASP, 2 runs (85 atoms): 1,121 to 2,345 s each on 32 vCPUs (AMD EPYC, Intel Xeon).", "single points on a molecule, up to r²SCAN+rVV10, in VASP (85 atoms): 703 s on 32 vCPUs (AMD EPYC).", "single points on a molecule, up to PBE0, in VASP (85 atoms): 1,731 s on 32 vCPUs (AMD EPYC)."]}